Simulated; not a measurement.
{"formula": "LiTaF6", "space_group": "R-3", "property": "point defect", "of": {"defect": "S on F's site"}, "method": {"name": "HSE06 supercell at one k-point, with the atoms held where r²SCAN left them after a search in PBEsol, and corrected for its size", "program": "VASP 6.6.1, with our DFT code for the band gap and the permittivities, and pydefect 0.10.1 for the correction"}, "notes": ["Charges from +3 to −1 were calculated, in a supercell of 64 atoms whose images lie 10.4 Å apart. There, at one mean-value k-point, away from Γ, VASP relaxed 17 defect structures with PBEsol, and then, with r²SCAN, the best at each charge that the defect held. A relaxation stops, often at its first step in the second functional, once it is predicted to gain under 4 meV more in the first or 8 meV in the second, and that gain is counted. One that runs out of steps may have up to 50 meV left. The size correction (after Kumagai and Oba) uses a static permittivity of 6.0 to 6.3 by axis.", "The remaining notes are on the crystal's structure and ground state.", "The gap of a halide in r²SCAN is typically 25 to 35% too narrow, by our tests.", "With spin–orbit coupling a gap in r²SCAN is usually too narrow, so it needn't be nearer the real one than the gap without."], "caution": "Some of these results are doubtful; see the notes after them.", "structure": {"cell": {"a": 5.205, "c": 13.618}, "sites": [["Li", "3a", 0, 0, 0], ["Ta", "3b", 0, 0, 0.5], ["F", "18f", 0.0088, 0.4023, 0.2475]], "relaxed_in": "r²SCAN", "starting_structure": "a calculated one from the Materials Project"}, "values": {"host_band_gap_eV": 8.61, "stable_charges": [3, 1, 0, -1], "further_charges_may_be_stable": true, "transition_levels": [{"charges": "+3/+1", "above_valence_band_eV": 3.51, "below_conduction_band_eV": 5.1}, {"charges": "+1/0", "above_valence_band_eV": 4.23, "below_conduction_band_eV": 4.39}, {"charges": "0/-1", "above_valence_band_eV": 5.66, "below_conduction_band_eV": 2.95}]}, "ground_state": {"method": "r²SCAN", "program": "our DFT code", "energy_above_hull_meV_per_atom": 0, "magnetic_order": "none"}, "notes_on_the_results": {"notes": ["VASP then ran HSE06 on five of the defect's structures and on the perfect cell, with the atoms held. Those are the states that were stable in r²SCAN or might become so, and the hybrid hasn't tested any other charge. The valence-band top is the perfect cell's highest level, moved by r²SCAN's step from its k-point to the true top, and the gap of 8.6 eV is HSE06's by our DFT code. These values leave out spin–orbit coupling, which narrows the ground state's gap by 0.15 eV.", "As the Fermi level rises through the gap, the defect's charge goes from +3 to +1, then 0, then −1. (+3/+1) lies 3.51 eV above the valence-band top and 5.10 eV below the conduction-band bottom. It takes more than one electron at once (negative U), and there the charge +2 lies 0.25 eV higher. (+1/0) lies 4.23 eV above the valence-band top and 4.39 eV below the conduction-band bottom. (0/−1) lies 5.66 eV above the valence-band top and 2.95 eV below the conduction-band bottom.", "Counting from the valence-band top, the study from r²SCAN's energies, in the same gap, has (+3/+1) at 3.36 eV; (+1/0) at 4.03 eV; (0/−1) at 5.65 eV.", "At a charge of −1, it has 1 Ta at 2.21 Å and 1 Li at 2.40 Å, where F had 1 Ta at 1.91 Å and 1 Li at 2.01 Å, and lies 0.7 Å off the site. At a charge of 0, with one unpaired electron and 84% of the atoms' spin on one S, it has 1 Ta at 2.36 Å, 1 Li at 2.49 Å and 3 F at 2.74 to 2.85 Å, where F had 1 Ta at 1.91 Å, 1 Li at 2.01 Å and 1 F at 2.70 Å, and lies 0.7 Å off the site. At a charge of +1, it has 1 F at 1.79 Å, where F had 1 Ta at 1.91 Å and 1 Li at 2.01 Å (of which 1 Li is now 2.59 Å away and 1 Ta is now 2.54 Å away), and lies 0.9 Å off the site, and one F atom has moved 0.9 Å towards the defect's site. At a charge of +3, it has 2 F at 1.59 Å, where F had 1 Ta at 1.91 Å and 1 Li at 2.01 Å (of which 1 Li is now 2.97 Å away and 1 Ta is now 2.85 Å away), and lies 1.0 Å off the site, and one Li atom has moved 2.0 Å away from the defect's site.", "At a charge of +3 at least one starting structure didn't settle, or rearranged the whole cell, and is left out.", "No charge more positive than +3 was calculated, though it may reach one, so a level may be missing. Only the nearest neighbours are listed, so longer bonds may be left out.", "HSE06 often makes so wide a gap too narrow, by a few tenths of an eV or, in the widest, by over 2 eV, so levels may lie further from one edge or both than is given, and one just inside the true gap may be missed."], "on_the_method": {"known_error": "Only two deep acceptors' levels were checked, which were 0.06 and 0.13 eV deeper than measured."}}, "run_times": {"this_property": ["Our DFT code, r²SCAN single point (8 atoms, 98 k-points): 5 s on 4 vCPUs (AMD EPYC).", "Our DFT code, HSE06 single point with band energies (8 atoms, 4×4×4 k-mesh, bands at 1 k-point): 12 s on 16 vCPUs (AMD EPYC).", "Our DFT code, r²SCAN single point with band energies (8 atoms, 6×6×6 k-mesh, bands at 4 k-points): 6 s on 4 vCPUs (AMD EPYC).", "Our DFT code, r²SCAN DFPT Γ-point phonons, permittivity and Born charges with their ground state (8 atoms, 98 k-points, further k-points of its own for the field's response): 13 s on 16 vCPUs (AMD EPYC).", "pydefect, finite-size charge corrections, 22 runs: 2 to 3 s each on 4 vCPUs, summing to 52 s.", "Its runs, timed or not, include those on the perfect crystal, and the semilocal search for the defect's structures."]}}